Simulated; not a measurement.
{"formula": "K2BrCl", "space_group": "R-3m", "property": "spin–orbit splittings at the band edges", "method": {"name": "r²SCAN with spin–orbit coupling", "program": "dft", "known_error": "In our tests on 11 semiconductors with no atom heavier than tellurium, r²SCAN's split-off energies were typically 5% under the measured ones (in Carrier and Wei, arXiv:cond-mat/0403409), while its gaps are usually too narrow, and its spin splittings have had only one test against measurement (Sakano et al., arXiv:1205.3005)."}, "notes": ["The bands, and so the gap, were made self-consistent with spin–orbit coupling, with no atom moved.", "The crystal has an inversion, which with time reversal keeps every level twofold, so no band's spins are split.", "The remaining notes are on the crystal's structure and ground state.", "The gap of a halide in r²SCAN+rVV10 is typically 25 to 35% too narrow, by our tests."], "values": {"r²SCAN_gap_without_the_coupling_eV": 5.3, "r²SCAN_gap_with_the_coupling_eV": 5.15, "valence_top_at": "Γ", "conduction_bottom_at": "Γ", "valence_split_off_energy_eV": 0.41, "valence_spin_splitting_meV": 0, "valence_spin_splitting_coefficient_α_eV_Å": 0, "conduction_spin_splitting_meV": 0, "conduction_spin_splitting_coefficient_α_eV_Å": 0}, "structure": {"cell": {"a": 4.515, "c": 22.138}, "sites": [["K", "6c", 0, 0, 0.2459], ["Br", "3a", 0, 0, 0], ["Cl", "3b", 0, 0, 0.5]], "relaxed_in": "r²SCAN+rVV10", "starting_structure": "a calculated one from the Materials Project"}, "ground_state": {"method": "r²SCAN+rVV10", "program": "dft", "energy_above_hull_meV_per_atom": 3, "magnetic_order": "none"}, "notes_on_the_results": {"notes": ["Without the coupling, the valence edge at Γ has three levels within 200 meV. With it, the second pair of levels there lies 142 meV lower than the first, and the third 514 meV lower. That fits one threefold level which the crystal field has split, with a split-off energy of 408 meV, though the levels' orbitals weren't examined.", "Without the coupling, the conduction edge isn't a threefold level that lies clear of the other bands, so it gets no split-off energy."]}, "run_times": {"this_property": ["r²SCAN single point, 2 runs (4 atoms): 5 s (64 k-points) and 7 s (256 k-points) on 4 vCPUs (AMD EPYC).", "r²SCAN single point with band energies, 2 runs (4 atoms, 64 k-points): 5 s (bands at 3 k-points) and 8 s (bands at 68 k-points) on 4 vCPUs (AMD EPYC).", "r²SCAN+SOC single point with band energies (4 atoms, 64 k-points, with a search for the band edges over many further k-points): 5 s on 16 vCPUs (AMD EPYC).", "Together these used 3.0 vCPU-minutes."]}}